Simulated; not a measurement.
{"formula": "Ba6Pt2Se", "space_group": "R3", "property": "band gap", "method": {"name": "HSE06, without phonons or spin–orbit coupling", "program": "dft", "known_error": "In our tests HSE06 closed several narrow gaps, of up to 0.3 eV, and an optical one of 0.75 eV. A zero can also be false where the real crystal has a lower symmetry."}, "notes": ["The calculation keeps the crystal's symmetry, so it could miss a gap that needs orbitals or charges to order, or atoms to pair."], "values": {"band_gap_eV": 0.0, "band_gap_with_spin_orbit_eV": null}, "structure": {"cell": {"a": 7.959, "c": 22.79}, "sites": [["Ba", "9b", 0.0025, 0.3412, 0], ["Ba", "9b", 0.0089, 0.6979, 0.5031], ["Pt", "3a", 0, 0, 0.4132], ["Pt", "3a", 0, 0, 0.5911], ["Se", "3a", 0, 0, 0.9183]], "relaxed_in": "r²SCAN", "starting_structure": "a calculated one from the Alexandria database"}, "ground_state": {"method": "r²SCAN", "program": "dft", "energy_above_hull_meV_per_atom": 94, "band_gap_eV": 0.0, "band_gap_with_spin_orbit_eV": 0.0, "magnetic_order": "none"}, "notes_on_the_results": {"notes": ["HSE06 with spin–orbit coupling wasn't run, since so plain a metal would have no gap with it either."]}, "run_times": {"this_property": ["HSE06 single point with band energies (9 atoms, 50 k-points, bands at 5 k-points): 59 s on 16 vCPUs (Intel Xeon).", "HSE06 single point (9 atoms, 50 k-points): 30 s on 16 vCPUs (Intel Xeon).", "Together these used 24 vCPU-minutes."]}}